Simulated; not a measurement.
{"material": "amorphous As₂₃Sb₂₁S₅₆", "family": "chalcogenide glasses", "design": {"Ge": 0, "As": 23, "Sb": 21, "Si": 0, "Ga": 0, "chalcogens": {"S": 100}}, "nominal_atomic_percent": {"As": 23, "Sb": 21, "S": 56.0}, "method": "One small cell of this glass, which a learned potential quenched from the melt. r²SCAN-D3 in the DFT code relaxed the atoms without spin, in a cell whose volume the potential had set, and HSE06 was run on the result. A gap lies between a cell's highest filled and lowest empty levels at Γ. The gap without tail states leaves about four orbitals per hundred atoms out of each band. The formation energy is from the elements' crystals, with no correction. The quench is many orders of magnitude faster than any real melt's, and the glass has no hydrogen or pores, so a deposited film may be denser or lighter. This composition may crystallise or unmix when it is really melted. In tests r²SCAN-D3 lowered the potential's resting cells by 20 to 75 meV/atom, so the potential's structures are approximate. No glass with Sb and without Ge was compared with measurements. In such selenides this potential has given Sb four Se at 2.72 Å, where measured Ge–Ga–Sb–Se glasses have three at 2.58 Å, so this network may be its artefact.", "check_against_measurements": "None of these values has been checked against measurements.", "atoms_in_the_cell": {"As": 19, "S": 46, "Sb": 17}, "shows_crystalline_order": false, "formation_energy_ev_per_atom": -0.123, "r2scan_gap_ev": 1.285, "r2scan_gap_without_tail_states_ev": 1.806, "hse06_gap_ev": 1.736, "hse06_gap_without_tail_states_ev": 2.297, "relaxation": {"converged": true, "steps": 21, "energy_change_ev": -2.476, "largest_force_left_ev_per_angstrom": 0.054}, "structure_from_the_learned_potential": {"cubic_cell_side_angstrom": 13.195, "positions_angstrom": {"As": [[8.854, 6.637, 4.903], [3.274, 0.121, 6.089], [12.662, 11.014, 1.105], [11.379, 13.142, 11.841], [8.75, 4.385, 5.991], [5.618, 4.775, 5.712], [1.525, 2.1, 7.949], [5.665, 8.03, 6.219], [8.907, 3.548, 3.613], [11.243, 4.846, 8.495], [8.917, 0.693, 4.041], [6.401, 0.401, 6.871], [5.244, 2.625, 10.253], [1.951, 6.575, 1.493], [0.08, 0.234, 1.741], [3.297, 10.128, 3.249], [8.597, 0.17, 9.564], [2.21, 8.193, 7.743], [10.773, 7.123, 11.755]], "S": [[6.513, 6.603, 4.49], [7.406, 8.377, 10.944], [11.711, 1.265, 0.472], [3.451, 6.155, 13.013], [9.127, 0.327, 11.804], [6.454, 12.863, 9.847], [0.462, 4.725, 11.45], [10.942, 9.337, 11.463], [3.395, 0.865, 8.301], [3.216, 12.366, 3.095], [5.628, 11.749, 0.044], [9.484, 5.736, 2.929], [3.641, 4.22, 9.999], [12.04, 7.375, 5.657], [12.122, 0.658, 3.609], [10.94, 4.033, 6.365], [1.566, 5.158, 5.75], [6.723, 3.767, 11.573], [9.19, 11.212, 9.023], [3.556, 6.67, 3.119], [1.091, 10.971, 11.136], [4.856, 6.198, 7.295], [3.822, 8.911, 10.652], [5.003, 1.348, 5.336], [8.33, 8.713, 0.999], [11.51, 0.36, 7.021], [6.751, 3.542, 3.007], [2.758, 9.623, 0.935], [5.498, 9.779, 3.011], [6.407, 3.063, 8.347], [10.119, 6.807, 8.491], [7.574, 8.265, 7.317], [0.434, 7.564, 9.022], [1.112, 4.472, 1.869], [8.369, 1.308, 6.161], [10.497, 11.111, 1.627], [12.008, 1.482, 10.309], [2.023, 10.443, 7.641], [10.441, 10.879, 5.256], [6.67, 11.483, 6.193], [0.057, 9.957, 3.046], [4.385, 1.846, 1.292], [7.098, 13.115, 3.049], [1.628, 1.651, 5.711], [9.673, 3.661, 9.606], [11.936, 7.005, 0.5]], "Sb": [[8.678, 10.179, 12.116], [12.575, 12.133, 5.309], [5.256, 9.369, 0.575], [7.567, 4.935, 9.515], [8.197, 6.817, 12.678], [12.333, 4.548, 0.314], [2.642, 3.954, 12.263], [3.303, 4.454, 4.198], [1.615, 8.629, 11.692], [3.495, 12.816, 0.653], [11.714, 8.59, 7.765], [10.852, 9.35, 3.411], [1.278, 7.523, 5.223], [13.157, 13.188, 8.746], [6.834, 1.701, 1.329], [6.856, 10.508, 8.49], [3.15, 11.138, 9.785]]}}, "structure_relaxed_by_dft": {"cubic_cell_side_angstrom": 13.195, "positions_angstrom": {"As": [[8.909, 6.662, 4.309], [3.156, 13.147, 6.078], [12.936, 11.109, 1.113], [11.655, 13.098, 11.987], [8.972, 4.477, 5.601], [5.683, 4.794, 5.59], [1.115, 1.541, 7.896], [5.74, 8.159, 5.764], [9.152, 3.087, 3.529], [11.225, 5.0, 8.275], [8.862, 0.81, 4.645], [6.069, 0.577, 7.11], [4.975, 3.134, 10.341], [1.718, 6.44, 1.752], [0.187, 0.332, 1.949], [3.446, 9.972, 3.409], [8.932, 0.008, 9.572], [2.502, 7.751, 8.413], [10.707, 7.09, 11.94]], "S": [[6.492, 6.57, 4.179], [7.438, 8.126, 10.968], [12.082, 1.425, 0.434], [2.71, 6.334, 12.892], [9.413, 0.139, 11.852], [6.798, 12.948, 9.935], [13.101, 4.472, 11.463], [10.912, 9.242, 11.428], [3.164, 0.655, 8.362], [3.169, 12.206, 3.245], [5.569, 11.786, 0.079], [9.438, 5.985, 2.317], [3.13, 4.443, 9.968], [12.728, 7.811, 5.824], [11.75, 0.467, 3.489], [11.162, 4.41, 6.069], [1.726, 4.86, 6.033], [6.543, 4.512, 11.288], [9.241, 10.906, 8.93], [3.622, 6.09, 2.943], [1.505, 11.418, 10.975], [4.894, 6.379, 7.008], [3.737, 8.841, 11.104], [4.778, 1.276, 5.324], [8.291, 9.198, 0.941], [11.13, 0.301, 6.939], [6.996, 3.435, 2.924], [2.884, 9.458, 1.262], [5.671, 9.745, 3.067], [5.847, 3.38, 8.279], [10.189, 7.038, 8.333], [7.627, 8.564, 6.821], [0.471, 7.754, 9.464], [0.802, 4.329, 1.923], [7.861, 1.737, 6.496], [10.737, 11.132, 1.396], [12.317, 1.22, 10.279], [2.831, 9.91, 7.774], [10.322, 10.646, 5.126], [6.554, 11.714, 6.262], [0.144, 10.11, 3.109], [4.409, 1.78, 1.323], [7.394, 13.061, 3.25], [1.363, 1.283, 5.643], [9.522, 3.903, 9.275], [12.146, 7.172, 0.516]], "Sb": [[8.569, 10.135, 11.702], [12.328, 12.097, 5.281], [5.39, 9.351, 0.646], [7.403, 5.206, 9.073], [8.232, 6.935, 0.026], [12.034, 4.686, 0.487], [2.173, 4.018, 12.191], [3.289, 4.071, 4.308], [1.369, 9.061, 11.748], [3.449, 12.783, 0.832], [11.872, 8.767, 7.911], [10.953, 9.361, 3.145], [1.934, 7.282, 5.823], [12.716, 12.67, 8.619], [6.872, 1.476, 1.451], [6.848, 10.533, 8.378], [3.677, 10.996, 9.863]]}}, "run_times": ["a learned potential's quench at 0.5 K/ps in LAMMPS, 4 melts to a run, 4 runs (400 atoms): 4,699 to 6,970 s each on 4 vCPUs (AMD EPYC, Intel Xeon).", "a learned potential's quench of 6 small cells in LAMMPS (82 atoms): 250 s on 4 vCPUs (AMD EPYC).", "r²SCAN-D3 relaxation, 6 runs (81 to 82 atoms): 55 to 523 s each on 16 vCPUs (AMD EPYC, Intel Xeon).", "r²SCAN-D3 single point, 6 runs (81 to 82 atoms): 8 to 21 s each on 16 vCPUs (AMD EPYC, Intel Xeon).", "HSE06 single point, 6 runs (81 to 82 atoms): 20 to 62 s each on 16 vCPUs (AMD EPYC, Intel Xeon)."]}